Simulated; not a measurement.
{"formula": "Ba3Au", "space_group": "Cmcm", "property": "magnetic ground state among collinear orders", "method": {"name": "r²SCAN+rVV10", "program": "dft", "known_error": "On metals with no moment on V to Ni or in an f shell in our tests, it told rightly whether a magnet has a net moment or is an antiferromagnet in 4 of 7, gave moments to 7 of 18 that have no magnetic order, and made weak magnets' moments several times too large. Its competing phases and elements may have used any of our builds. Put on one zero, their energies agreed within 0.13 meV per atom in nine of ten, but about one magnetic run in fifty ended in another state."}, "notes": ["The moments are spins alone, and a site's is that within a sphere whose radius is about 0.4 of its atom's shortest bond.", "A label such as Ba1 counts that element's sites, in the structure's order.", "The values with spin–orbit coupling rest on a further run, with no atom moved and the spins started along c. All the others leave it out.", "The polarisation is averaged over about 0.1 eV.", "r²SCAN+rVV10 can give a metal moments that are too large, or that the real one lacks, and can choose the wrong order."], "caution": "Some of these results are doubtful; see the notes after them.", "structure": {"cell": {"a": 4.458, "b": 14.679, "c": 11.338}, "sites": [["Ba", "4c", 0, 0.0879, 0.25], ["Ba", "8f", 0, 0.3576, 0.0755], ["Au", "4c", 0, 0.7512, 0.25]], "relaxed_in": "r²SCAN+rVV10", "starting_structure": "a calculated one from the Alexandria database"}, "values": {"magnetic_order": "ferromagnetic", "kind_of_order_is_decided_in_this_method": false, "net_moment_μB_per_formula_unit": 0.51, "magnetisation_T": 0.032, "site_moments_μB": {"Ba1": 0.06, "Au": -0.03}, "spin_polarisation_at_fermi_level_percent": 36, "with_spin_orbit": {"net_spin_moment_μB_per_formula_unit": 0.46}, "without_it_on_the_same_k_points": {"net_spin_moment_μB_per_formula_unit": 0.44}}, "ground_state": {"method": "r²SCAN+rVV10", "program": "dft", "energy_above_hull_meV_per_atom": 8}, "notes_on_the_results": {"notes": ["By their coarse meshes of k-points, the list's energies can be several meV off.", "Another structure of this formula, one from our own calculations in space group P6_322, lies 8 meV per atom below the crystal.", "The magnetic order is undecided, since a rougher run with opposed spins, which are slight within the atomic spheres, ended near or below parallel spins and wasn't followed up. The values are for the lowest of the other states.", "No state is clearly lower than this one, of those found from seven collinear starts. The list's distances and energies, per Au, are from rougher runs with fewer k-points, on the structure relaxed from parallel spins. With the two compared states relaxed and with the full k-points, the best other state, which has no moments, lies 43 meV per Au higher. Most of the moment lies outside the spheres of the atoms that count as magnetic, so these energies aren't couplings between those atoms' spins. One rougher run, whose opposed spins are slight within the atomic spheres, ended 0.9 meV per Au above parallel spins, and isn't counted among the other states. So parallel spins may lead by less or not at all."]}}